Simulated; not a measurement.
{"formula": "Cu2InAlS4", "space_group": "I-4", "property": "effective masses", "method": {"name": "r²SCAN without spin–orbit coupling or phonons, as the bare bands' conductivity masses, averaged over each edge's carriers at 300 K", "program": "The DFT code and BoltzTraP2 26.3.1"}, "notes": ["A carrier's mass is the harmonic mean over directions.", "The distance to the next band is the least at one k-point, among the states within 0.1 eV of the edge.", "Spin–orbit coupling on its heavy atoms can change the masses markedly.", "The remaining notes are on the crystal's structure and ground state.", "r²SCAN puts Cu's and Ag's filled d levels too high, so such a compound's gap is typically 0.6 to 1.1 eV too narrow, and can close."], "caution": "Some of these results are doubtful; see the notes after them.", "structure": {"cell": {"a": 5.406, "c": 10.805}, "sites": [["Cu", "2a", 0, 0, 0], ["Cu", "2c", 0, 0.5, 0.25], ["In", "2b", 0, 0, 0.5], ["Al", "2d", 0, 0.5, 0.75], ["S", "8g", 0.2319, 0.2399, 0.8674]], "relaxed_in": "r²SCAN", "starting_structure": "a calculated one from the Materials Project"}, "values": {"electron_mass_mₑ": 0.22, "electron_masses_by_direction_mₑ": {"in the ab plane": 0.21, "along c": 0.23}, "electron_density_of_states_mass_mₑ": 0.21, "effective_density_of_conduction_states_at_300_K_per_cm3": 2.3e+18, "conduction_bottom_at": "Γ", "distance_to_the_next_conduction_band_eV": 1.23, "hole_mass_mₑ": 1.5, "hole_masses_by_direction_mₑ": {"in the ab plane": 1.6, "along c": 1.3}, "hole_density_of_states_mass_mₑ": 2.8, "effective_density_of_valence_states_at_300_K_per_cm3": 1.2e+20, "valence_top_at": "Γ", "distance_to_the_next_valence_band_eV": 0.0}, "ground_state": {"method": "r²SCAN", "program": "dft", "energy_above_hull_meV_per_atom": 5, "magnetic_order": "none"}, "notes_on_the_results": {"notes": ["The gap of these bands, 1.17 eV, is well under HSE06's with spin–orbit coupling, 2.05, so a light band's mass is probably too light."], "on_the_method": {"known_error": "These bands' gap is far from HSE06's, which our tests don't cover, and a light band's mass can then be off by a factor of two or more."}}, "run_times": {"this_property": ["r²SCAN single point with band energies, 2 runs (8 atoms, 75 k-points): 12 s (bands at 67 k-points) and 14 s (bands at 75 k-points) on 4 vCPUs (AMD EPYC).", "r²SCAN single point with band energies, 4 runs (8 atoms, 75 k-points): from 6 s to 12 s (both of those: bands at 320 k-points) on 16 vCPUs (AMD EPYC), summing to 40 s.", "BoltzTraP2, band interpolation and Boltzmann transport (8 atoms, 4 bands, 667 irreducible k-points): 34 s on 4 vCPUs (AMD EPYC).", "Together these used 15 vCPU-minutes."]}}